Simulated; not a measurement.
{"formula": "CsLiGd2O4", "space_group": "Cmcm", "property": "Mössbauer parameters", "of": {"nucleus": "155Gd"}, "method": {"name": "r²SCAN", "program": "dft", "known_error": "In our tests its isomer shifts missed 17 measured ones by 0.02 mm/s on average, of a range of 0.7."}, "notes": ["The parameters are for atoms at rest. Velocities are for the γ ray of 86.5 keV. The coupling is eQVzz, for the ground level's tabulated quadrupole moment Q of +1270 mb (Stone, IAEA, INDC(NDS)-0833, 2021).", "The isomer shift is against a source in SmPd₃, from the density at the nucleus by a straight line that is fitted to the measured shifts of 17 sites. Thirteen of those sites are in closely related silicides, and none is in an oxide. In our tests on three metals, Vzz was 0.4 to 1.6 times the measured one.", "Spin–orbit coupling is left out, which can move the gradients at and beside Gd. In our tests it moved some heavy elements' by next to nothing, and Bi's in Bi₂Se₃ by over half.", "The gradients are those of the magnetic state, whose order, uneven filling of the orbitals or slight distortion can give a site a gradient or an asymmetry that the structure's symmetry forbids.", "The remaining notes are on the crystal's structure and ground state.", "The gap in r²SCAN is typically 20 to 30% too narrow, by our tests.", "r²SCAN can choose the wrong magnetic order, or give one to a crystal that really has none."], "structure": {"cell": {"a": 3.55, "b": 12.047, "c": 11.811}, "sites": [["Cs", "4c", 0, 0.0987, 0.25], ["Li", "4c", 0, 0.8167, 0.25], ["Gd", "8f", 0, 0.3652, 0.0577], ["O", "4a", 0, 0, 0], ["O", "4c", 0, 0.3895, 0.25], ["O", "8f", 0, 0.2466, 0.5974]], "relaxed_in": "r²SCAN", "starting_structure": "a guess, made by putting other elements into another crystal's structure, and relaxing or resizing it with learned potentials"}, "values": {"sites": {"Gd": {"isomer_shift_mm_per_s": 0.48, "quadrupole_coupling_mm_per_s": 3.62, "Vzz_1e21_V_per_m2": 8.22, "asymmetry": 0.5, "Vzz_axis": "at 51° to its shortest bond (to O)"}}}, "ground_state": {"method": "r²SCAN", "program": "dft", "energy_above_hull_meV_per_atom": 0, "magnetic_order": "antiferromagnetic"}, "notes_on_the_results": {"notes": ["No hyperfine field is given, since in our tests at Eu and Gd its contact part was 3 to 8 times the whole measured field."]}, "run_times": {"this_property": ["r²SCAN single point with electric field gradients (16 atoms, 180 k-points, spin-polarised): 38 s on 16 vCPUs (AMD EPYC)."]}}